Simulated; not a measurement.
{"material": "amorphous SiO₂/largely crystalline HfO₂ with an oxide layer of 50% Ca and 50% Mg", "family": "dipole layers between amorphous silica and largely crystalline hafnia", "design": {"dopant": "Mg", "codopant": "Ca", "share": 50}, "added_cations_1e14_per_cm2": {"Ca": 3.63, "Mg": 3.63}, "method": "Learned potentials made this structure. NEP89 quenched the two films, and PET-MAD relaxed them, and then, with every mass set to 25 u, melted the middle of the stack at 5000 K, held it at 3200 K for 4.5 ps, cooled it to 1400 K in 9 ps and then to 100 K, and relaxed it. r²SCAN at 500 eV (PAW, Γ point, dipole correction) then relaxed it for up to 12 steps, towards 0.12 eV/Å. Atoms tagged 0 stayed where the potentials put them, and those tagged 2 moved as one body. The undoped stacks' and crystalline oxides' values were calculated beforehand in the DFT code, with the same PAW files. A threshold shift is the vacuum step of a blank, which is the same stack with a layer of HfO₂, less this stack's.", "check_against_measurements": "This method missed its check: for six elements, differences between mean shifts were 0.32 V off, where 0.25 was allowed and predicting no change gives 0.44. That supports a large change's direction, and not its size. The other quantities are unchecked. No measured shift was compared for Ca.", "limits": "There is no silicon channel, gate metal or fixed charge, and the layer was put at the interface by hand. The potentials have no explicit long-range electrostatics. PET-MAD's energies favour large dipoles more than r²SCAN's do, so it probably exaggerates differences between layers. The slab's free faces can set its gap. The melt's height is fixed by an assumed volume for each oxide, which the added thickness mostly repeats.", "note": "This is one small glass. Its step scatters from glass to glass by 0.6 to 1.2 V, depending on the layer, so only the mean of many is a prediction. A state's shares are as the DFT code divides it among the atoms, and another division would give other shares.", "zero_of_the_shifts": "The blank only adds HfO₂ to HfO₂, which should shift nothing, yet its vacuum step lies 0.26 ± 0.05 V from that of the stack with no layer, for an unknown cause. So the zero of these shifts is unsure by about that much, and those from the blank were mostly more negative than the measured ones.", "threshold_shift_of_all_cells_V": {"mean": -0.598, "standard_error": 0.076, "cells": 128, "mean_from_the_stack_with_no_layer": -0.333}, "r2SCAN": {"vacuum_step_hafnia_less_silica_eV": -0.839, "slab_gap_eV": 3.335, "highest_filled_state_shares": {"O": 0.92, "Si": 0.0, "Hf": 0.0, "Mg": 0.0, "Ca": 0.07}, "lowest_empty_state_shares": {"O": 0.4, "Si": 0.02, "Hf": 0.58, "Mg": 0.0, "Ca": 0.0}, "threshold_shift_V": -0.78, "largest_force_left_eV_per_angstrom": 0.07, "dopants": {"Ca": {"effective_coordination_number": 3.69, "oxygen_bond_angstrom": 2.281, "share_of_its_oxygens_on_Si": 0.77, "share_of_its_oxygens_on_Hf": 0.38}, "Mg": {"effective_coordination_number": 3.98, "oxygen_bond_angstrom": 1.992, "share_of_its_oxygens_on_Si": 0.79, "share_of_its_oxygens_on_Hf": 0.21}}, "Si_O_Si_bridges": 39, "oxygens_on_one_Si": 17, "O_O_bonds": 0}, "structure_from_the_learned_potentials": {"cell_angstrom": [10.5, 10.5, 29.0], "elements": "O O O O O O Si Si O Si Si O Si Si O O O Si O O O O O Si O Si O O O O O O Si O O Si Si Si O Si O O O O Si O O O Si O O Si Si Si O Si O O O Si O Si O O O Si O O O Si O O O Hf O Hf O O Hf O O O O O Hf Hf O O O O O O Hf O Hf O O O O Hf O O O O O O Hf Hf Hf Hf O O Hf O O O Hf Hf O O O Hf O O O Hf Hf Hf O Hf O O O Hf Hf O O Hf O O O O O Hf O Mg Ca Mg Ca Ca Mg O Mg O Ca O O O O O", "tags": "0100101101011100000011111000011001011101100101010000111000100011111111112112211222121222121121121111222111121211222221222121222221211211121121111111111111111111", "positions_angstrom": [[6.141, 8.973, 7.658], [4.889, 1.539, 10.268], [9.391, 1.949, 9.418], [10.166, 5.298, 6.612], [1.076, 7.727, 10.145], [6.963, 2.756, 8.77], [8.318, 3.226, 9.536], [9.057, 1.726, 16.556], [1.742, 6.793, 5.84], [4.023, 0.169, 10.504], [8.683, 5.002, 7.218], [8.93, 0.286, 11.509], [0.257, 5.232, 13.549], [5.054, 8.426, 15.524], [5.403, 3.307, 6.812], [3.148, 7.397, 8.017], [1.824, 9.548, 8.341], [3.17, 6.574, 6.612], [3.683, 3.306, 8.79], [4.172, 9.455, 9.407], [2.586, 1.017, 10.279], [1.487, 4.276, 13.879], [7.469, 5.94, 12.624], [3.504, 2.489, 10.191], [7.255, 8.632, 11.855], [0.199, 6.823, 6.362], [8.494, 9.266, 6.934], [4.538, 7.1, 5.884], [6.724, 8.22, 5.362], [3.242, 4.713, 16.264], [4.185, 5.056, 13.841], [7.877, 6.436, 6.996], [0.592, 8.653, 8.928], [2.964, 3.376, 11.348], [10.077, 9.801, 9.411], [9.014, 0.404, 9.89], [0.448, 7.546, 11.64], [7.959, 9.926, 12.618], [7.638, 0.006, 9.172], [7.774, 7.156, 11.546], [5.156, 9.067, 14.046], [3.407, 5.007, 6.864], [8.854, 4.558, 8.791], [0.993, 6.141, 12.302], [5.357, 8.448, 6.301], [9.571, 4.328, 12.862], [4.016, 9.436, 6.643], [0.836, 8.826, 12.489], [8.147, 7.855, 6.152], [7.968, 3.675, 6.532], [6.979, 1.038, 6.825], [7.304, 10.127, 7.646], [5.148, 0.064, 13.359], [5.398, 6.052, 10.119], [6.685, 0.401, 12.859], [4.506, 4.257, 7.779], [0.11, 7.644, 7.764], [5.345, 5.358, 8.692], [8.799, 9.422, 13.834], [3.329, 9.028, 8.091], [9.567, 7.525, 5.384], [6.842, 2.643, 7.16], [7.916, 3.707, 11.001], [10.368, 2.669, 16.333], [4.19, 10.214, 12.038], [8.014, 4.329, 12.494], [4.261, 6.05, 11.135], [1.968, 8.22, 18.59], [6.855, 6.68, 10.253], [3.592, 5.833, 15.124], [9.354, 7.221, 11.297], [4.805, 1.283, 14.316], [10.351, 3.579, 23.636], [3.356, 9.604, 18.087], [1.008, 5.641, 17.745], [10.349, 10.269, 22.11], [5.1, 9.151, 21.823], [6.89, 7.752, 19.777], [5.256, 6.529, 19.588], [5.099, 6.429, 21.624], [5.1, 3.899, 21.814], [6.848, 3.58, 23.633], [3.343, 0.076, 19.966], [8.599, 9.154, 21.817], [5.126, 1.54, 19.514], [6.85, 5.018, 22.104], [10.352, 6.385, 23.575], [10.347, 1.136, 23.587], [6.878, 2.563, 19.639], [1.599, 9.149, 21.818], [10.308, 2.594, 19.59], [3.402, 2.643, 19.818], [1.599, 7.677, 23.207], [10.303, 5.226, 19.966], [3.504, 4.113, 18.178], [8.6, 3.904, 21.821], [7.025, 0.005, 19.876], [3.285, 5.534, 19.803], [10.281, 7.787, 19.687], [6.623, 9.162, 18.335], [5.107, 1.178, 21.626], [8.6, 6.432, 21.621], [3.347, 8.825, 23.638], [1.638, 0.266, 17.928], [4.77, 8.2, 18.62], [3.701, 9.072, 16.165], [6.779, 4.043, 17.907], [1.6, 2.43, 23.212], [8.59, 6.656, 19.446], [5.099, 7.678, 23.21], [10.111, 6.174, 14.696], [5.015, 2.855, 17.909], [10.352, 5.016, 22.104], [3.35, 6.383, 23.579], [1.604, 6.426, 21.621], [10.348, 8.826, 23.634], [3.35, 10.263, 22.109], [0.001, 9.278, 18.23], [6.849, 6.386, 23.578], [6.85, 8.827, 23.636], [8.601, 1.184, 21.626], [1.649, 1.563, 19.51], [1.602, 3.897, 21.817], [0.277, 8.51, 16.392], [3.351, 3.577, 23.634], [3.351, 5.015, 22.104], [8.599, 7.682, 23.206], [5.101, 2.432, 23.208], [3.352, 1.135, 23.579], [8.613, 1.42, 19.521], [1.596, 1.177, 21.629], [8.542, 8.364, 18.004], [5.172, 0.173, 18.026], [6.85, 10.27, 22.111], [10.302, 3.965, 18.058], [10.337, 0.054, 19.98], [1.734, 3.112, 18.047], [8.6, 2.431, 23.213], [6.563, 3.968, 15.979], [6.889, 5.261, 19.961], [6.854, 1.137, 23.586], [6.442, 8.693, 16.332], [1.548, 0.75, 14.099], [1.383, 6.55, 19.514], [8.447, 2.731, 17.782], [6.51, 2.244, 14.741], [8.685, 8.136, 15.547], [6.05, 5.043, 14.416], [2.014, 2.53, 15.171], [0.937, 0.601, 12.126], [0.901, 6.645, 16.082], [8.052, 1.357, 15.434], [2.907, 4.97, 12.357], [4.988, 6.767, 15.441], [1.722, 9.161, 14.62], [6.957, 3.613, 13.409], [2.419, 6.896, 14.95], [8.589, 5.318, 17.91], [5.208, 5.405, 17.994], [9.227, 0.452, 17.653]]}, "structure_after_r2SCAN": {"cell_angstrom": [10.5, 10.5, 29.0], "elements": "O O O O O O Si Si O Si Si O Si Si O O O Si O O O O O Si O Si O O O O O O Si O O Si Si Si O Si O O O O Si O O O Si O O Si Si Si O Si O O O Si O Si O O O Si O O O Si O O O Hf O Hf O O Hf O O O O O Hf Hf O O O O O O Hf O Hf O O O O Hf O O O O O O Hf Hf Hf Hf O O Hf O O O Hf Hf O O O Hf O O O Hf Hf Hf O Hf O O O Hf Hf O O Hf O O O O O Hf O Mg Ca Mg Ca Ca Mg O Mg O Ca O O O O O", "tags": "0100101101011100000011111000011001011101100101010000111000100011111111112112211222121222121121121111222111121211222221222121222221211211121121111111111111111111", "positions_angstrom": [[6.141, 8.973, 7.658], [4.947, 1.509, 10.211], [9.391, 1.949, 9.418], [10.166, 5.298, 6.612], [1.119, 7.742, 10.138], [6.963, 2.756, 8.77], [8.324, 3.223, 9.535], [9.266, 1.724, 16.538], [1.742, 6.793, 5.84], [4.068, 0.163, 10.515], [8.683, 5.002, 7.218], [8.972, 0.285, 11.502], [0.373, 5.217, 13.527], [5.243, 8.405, 15.511], [5.403, 3.307, 6.812], [3.148, 7.397, 8.017], [1.824, 9.548, 8.341], [3.17, 6.574, 6.612], [3.683, 3.306, 8.79], [4.172, 9.455, 9.407], [2.638, 1.028, 10.328], [1.61, 4.27, 13.861], [7.565, 5.928, 12.626], [3.58, 2.481, 10.196], [7.315, 8.623, 11.814], [0.199, 6.823, 6.362], [8.494, 9.266, 6.934], [4.538, 7.1, 5.884], [6.724, 8.22, 5.362], [3.434, 4.704, 16.269], [4.353, 5.012, 13.849], [7.877, 6.436, 6.996], [0.592, 8.653, 8.928], [3.148, 3.384, 11.381], [10.077, 9.801, 9.411], [9.02, 0.407, 9.884], [0.52, 7.539, 11.642], [8.015, 9.905, 12.597], [7.638, 0.006, 9.172], [7.847, 7.141, 11.541], [5.297, 9.058, 14.031], [3.407, 5.007, 6.864], [8.854, 4.558, 8.791], [1.08, 6.134, 12.282], [5.357, 8.448, 6.301], [9.682, 4.326, 12.826], [4.016, 9.436, 6.643], [0.912, 8.81, 12.504], [8.147, 7.855, 6.152], [7.968, 3.675, 6.532], [6.979, 1.038, 6.825], [7.304, 10.127, 7.646], [5.25, 0.068, 13.37], [5.455, 6.056, 10.116], [6.767, 0.406, 12.837], [4.506, 4.257, 7.779], [0.11, 7.644, 7.764], [5.345, 5.358, 8.692], [8.858, 9.379, 13.8], [3.329, 9.028, 8.091], [9.567, 7.525, 5.384], [6.842, 2.643, 7.16], [7.951, 3.692, 11.01], [10.578, 2.666, 16.311], [4.28, 10.228, 12.051], [8.114, 4.316, 12.498], [4.338, 6.087, 11.153], [2.187, 8.213, 18.586], [6.93, 6.64, 10.25], [3.771, 5.812, 15.119], [9.427, 7.219, 11.299], [4.926, 1.265, 14.366], [10.58, 3.578, 23.626], [3.571, 9.594, 18.088], [1.214, 5.637, 17.728], [10.578, 10.268, 22.1], [5.329, 9.15, 21.813], [7.11, 7.737, 19.762], [5.47, 6.52, 19.582], [5.328, 6.428, 21.614], [5.329, 3.898, 21.804], [7.077, 3.578, 23.623], [3.57, 0.075, 19.954], [8.828, 9.153, 21.808], [5.352, 1.527, 19.502], [7.079, 5.016, 22.094], [10.581, 6.384, 23.566], [10.576, 1.134, 23.577], [7.105, 2.554, 19.637], [1.828, 9.148, 21.809], [10.522, 2.586, 19.584], [3.627, 2.641, 19.811], [1.828, 7.676, 23.197], [10.534, 5.215, 19.957], [3.732, 4.095, 18.18], [8.83, 3.903, 21.812], [7.247, -0.009, 19.864], [3.504, 5.525, 19.796], [10.505, 7.773, 19.668], [6.839, 9.144, 18.333], [5.336, 1.177, 21.616], [8.829, 6.43, 21.611], [3.576, 8.824, 23.628], [1.863, 0.262, 17.916], [4.98, 8.196, 18.634], [3.896, 9.035, 16.17], [7.008, 4.039, 17.932], [1.829, 2.429, 23.202], [8.812, 6.651, 19.436], [5.328, 7.677, 23.2], [10.244, 6.153, 14.689], [5.238, 2.837, 17.902], [10.581, 5.014, 22.094], [3.579, 6.381, 23.57], [1.833, 6.425, 21.612], [10.577, 8.825, 23.624], [3.579, 10.262, 22.099], [0.224, 9.26, 18.214], [7.078, 6.384, 23.568], [7.079, 8.826, 23.626], [8.83, 1.183, 21.616], [1.869, 1.556, 19.5], [1.831, 3.896, 21.808], [0.49, 8.502, 16.365], [3.58, 3.575, 23.625], [3.58, 5.014, 22.095], [8.828, 7.68, 23.196], [5.33, 2.43, 23.198], [3.581, 1.133, 23.569], [8.84, 1.403, 19.511], [1.825, 1.176, 21.619], [8.758, 8.35, 17.986], [5.395, 0.157, 18.011], [7.079, 10.268, 22.101], [10.525, 3.949, 18.054], [10.568, 0.043, 19.961], [1.95, 3.102, 18.044], [8.829, 2.43, 23.203], [6.766, 3.986, 16.008], [7.112, 5.255, 19.946], [7.083, 1.136, 23.577], [6.63, 8.666, 16.318], [1.707, 0.73, 14.093], [1.604, 6.538, 19.499], [8.664, 2.713, 17.774], [6.654, 2.238, 14.801], [8.881, 8.116, 15.537], [6.221, 5.043, 14.451], [2.209, 2.516, 15.139], [0.963, 0.578, 12.176], [1.074, 6.625, 16.055], [8.25, 1.373, 15.417], [3.04, 4.975, 12.391], [5.168, 6.749, 15.418], [1.954, 9.147, 14.597], [7.099, 3.591, 13.449], [2.594, 6.864, 14.912], [8.816, 5.304, 17.906], [5.42, 5.392, 17.996], [9.45, 0.445, 17.63]]}, "run_times": ["melt and quench of 2 cells with the learned potential PET-MAD, 64 runs (160 atoms): 2,110 to 10,808 s each on 4 vCPUs (AMD EPYC, Intel Xeon).", "r²SCAN relaxation, 128 runs (160 atoms): 82 to 822 s each on 16 vCPUs (AMD EPYC, Intel Xeon).", "HSE06 single point, 4 runs (160 atoms): 378 to 899 s each on 16 vCPUs (AMD EPYC, Intel Xeon)."]}